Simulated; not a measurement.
{"formula": "CaO2", "space_group": "C2/c", "property": "point defect", "of": {"defect": "C on O's site"}, "method": {"name": "DD-RSH-CAM supercell at one k-point, with the atoms held where r²SCAN left them after a search in PBEsol, and corrected for its size", "program": "VASP 6.6.1, with our DFT code for the band gap and the permittivities, and pydefect 0.10.1 for the correction", "known_error": "Four deep acceptors' levels were 0.4 to 1.2 eV deeper than measured."}, "notes": ["Charges from +2 to −2 were calculated, in a supercell of 72 atoms whose images lie 10.4 Å apart. There, at one mean-value k-point, away from Γ, VASP relaxed 17 defect structures with PBEsol, and then, with r²SCAN, the best at each charge that the defect held. A relaxation stops, often at its first step in the second functional, once it is predicted to gain under 4 meV more in the first or 8 meV in the second, and that gain is counted. One that runs out of steps may have up to 50 meV left. The size correction (after Kumagai and Oba) uses a static permittivity of 8.0 to 10.2 by axis.", "Only the nearest neighbours are listed, so longer bonds may be left out.", "In our tests on nine oxides of Zn, Cd or main-group metals, DD-RSH-CAM's gap was always wider than the measured one, by 0.7 eV on average. So this gap may be too wide, and levels may lie nearer one edge or both than is given.", "The remaining notes are on the crystal's structure and ground state.", "The gap in r²SCAN is typically 20 to 30% too narrow, by our tests."], "caution": "Some of these results are doubtful; see the notes after them.", "values": {"host_band_gap_eV": 7.75, "stable_charges": null, "transition_levels": [{"charges": "+2/0", "above_valence_band_eV": 3.28, "below_conduction_band_eV": 4.47}, {"charges": "0/-2", "above_valence_band_eV": null, "below_conduction_band_eV": null}]}, "structure": {"cell": {"a": 7.085, "b": 3.557, "c": 6.691, "beta": 118.87}, "sites": [["Ca", "4e", 0, 0.1578, 0.25], ["O", "8f", 0.1662, 0.3433, 0.0197]], "relaxed_in": "r²SCAN", "starting_structure": "a calculated one from the Open Quantum Materials Database"}, "ground_state": {"method": "r²SCAN", "program": "our DFT code", "energy_above_hull_meV_per_atom": 0, "magnetic_order": "none"}, "notes_on_the_results": {"notes": ["VASP then ran DD-RSH-CAM on six of the defect's structures and on the perfect cell, with the atoms held. Those are the states that were stable in r²SCAN or might become so, and the hybrid hasn't tested any other charge. The valence-band top is the perfect cell's highest level, moved by r²SCAN's step from its k-point to the true top, and the gap of 7.7 eV is DD-RSH-CAM's by our DFT code. DD-RSH-CAM's share of exact exchange falls from 100% at short range to 31% at long range, which is the inverse of the crystal's electronic permittivity, and is half way between at 0.3 Å.", "The study in r²SCAN has these doubts. At a charge of −2, but for the move of the conduction-band bottom to HSE06's, electrons are bound hardly more deeply than in the perfect crystal, if at all, and may lie on the host. So that charge isn't counted. Whether a charge more negative than 0 is stable isn't known, since that turns on an energy that this method can't give. The hybrid ran only on its structures, so a level beside a charge of −2 isn't settled here either.", "As the Fermi level rises through the gap, the defect's charge seems to go from +2 to 0, then −2. (+2/0) lies 3.28 eV above the valence-band top and 4.47 eV below the conduction-band bottom. It takes more than one electron at once (negative U), and there the charge +1 lies 0.68 eV higher. (0/−2) isn't settled, and came out 4.44 eV above the valence-band top and 3.31 eV below the conduction-band bottom. It takes more than one electron at once, but there the charge −1 lies 0.08 eV higher, so near that a negative U isn't shown.", "Counting from the valence-band top, the study from r²SCAN's energies, in HSE06's gap of 5.3 eV, has (+2/0) at 1.59 eV; (0/−2) at 2.66 eV. That puts (+2/0) 3.71 eV and (0/−2) 2.65 eV below HSE06's conduction-band bottom. Not all of that study's levels are settled.", "At a charge of −2, it has 2 O at 1.31 Å, where O had 1 O at 1.49 Å, and lies 0.4 Å off the site, and one O atom has moved 2.0 Å towards the defect's site. At a charge of 0, it has 2 O at 1.31 Å, where O had 1 O at 1.49 Å, and lies 0.4 Å off the site, and one O atom has moved 1.7 Å towards the defect's site. At a charge of +2, it has 3 O at 1.25 to 1.36 Å, where O had 1 O at 1.49 Å, and lies 0.5 Å off the site, and 2 O atoms have moved 1.5 Å towards the defect's site.", "At a charge of −2, DD-RSH-CAM leaves a force of 2.9 eV/Å, net of any in the perfect cell, on an atom, so that state might gain up to some tenths of an eV by relaxing."]}, "run_times": {"this_property": ["Our DFT code, r²SCAN DFPT permittivity and Born charges with their ground state (6 atoms, 144 k-points, further k-points of its own for the field's response): 10 s on 16 vCPUs (AMD EPYC).", "Our DFT code, RPA@r²SCAN dielectric matrix at one q-point with its ground state (6 atoms, 9 k-points, 663 empty bands, 150 eV screening cutoff): 6 s on 4 vCPUs (AMD EPYC).", "Our DFT code, DD-RSH-CAM single point (6 atoms, 81 k-points): 15 s on 16 vCPUs (AMD EPYC).", "Our DFT code, DD-RSH-CAM's screened stand-in single point with band energies (6 atoms, 81 k-points, bands at 5 k-points): 31 s on 16 vCPUs (AMD EPYC).", "Our DFT code, r²SCAN single point (6 atoms, 144 k-points): 5 s on 4 vCPUs (AMD EPYC).", "Our DFT code, HSE06 single point with band energies (6 atoms, 81 k-points, bands at 5 k-points): 21 s on 16 vCPUs (AMD EPYC).", "Our DFT code, r²SCAN single point with band energies (6 atoms, 256 k-points, bands at 4 k-points): 7 s on 4 vCPUs (AMD EPYC).", "Our DFT code, r²SCAN DFPT Γ-point phonons, permittivity and Born charges with their ground state (6 atoms, 144 k-points, further k-points of its own for the field's response): 11 s on 16 vCPUs (AMD EPYC).", "pydefect, finite-size charge corrections, 34 runs: 2 to 6 s each on 4 vCPUs (AMD EPYC), summing to 1.9 min.", "Its runs, timed or not, include those on the perfect crystal, and the semilocal search for the defect's structures."]}}